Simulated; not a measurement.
{"formula": "TiRhIrZn", "space_group": "F-43m", "property": "surface energy and work function", "of": {"face": "(1 0 0)", "terminations": ["RhIr, with TiZn at 1.52 Å beneath it as cut", "TiZn, with RhIr at 1.52 Å beneath it as cut"]}, "method": {"name": "r²SCAN on a slab", "program": "dft", "known_error": "In our r²SCAN tests, work functions were 0.2 eV too low on average and up to 0.7 (37 faces of 16 crystals), and five elements' mean surface energies within 21% of measurement; compounds' are untested."}, "notes": ["The surface stress is rough: in our test on one face of a metal, it went from 0.8 to 1.9 N/m with the mesh and the thickness.", "The cut breaks 10.9 Ir–Zn (2.63 Å), 10.9 Rh–Ir (3.03 Å), 10.9 Rh–Zn (2.63 Å), 10.9 Ti–Ir (2.63 Å), 10.9 Ti–Rh (2.63 Å) and 10.9 Ti–Zn (3.03 Å) bonds per nm², for the two new faces together.", "The slab's two sides differ, so its energy and stress are their means, and any pair of numbers is in the order of the terminations.", "The slab is bare and stoichiometric. A learned potential (PET-OMat) chose its cut and starting positions, from which r²SCAN relaxed it, with its middle held. A reconstruction may have been missed, and no other thickness was tried.", "The values leave out spin–orbit coupling."], "structure": {"cell": {"a": 6.064}, "sites": [["Ti", "4a", 0, 0, 0], ["Rh", "4c", 0.25, 0.25, 0.25], ["Ir", "4d", 0.75, 0.75, 0.75], ["Zn", "4b", 0.5, 0.5, 0.5]], "relaxed_in": "r²SCAN", "starting_structure": "a calculated one from the Open Quantum Materials Database", "slab": {"atoms": 20, "thickness_A": 15.2, "surface_cell": {"a": 4.29, "b": 4.29, "gamma": 90.0}}}, "values": {"mean_surface_energy_J_per_m2": 2.84, "work_function_eV": [4.41, 3.76], "mean_tensile_surface_stress_averaged_over_directions_N_per_m": 2.6, "outer_atoms_move_out_from_slab_middle_A": [{"Ir": -0.18, "Rh": -0.15}, {"Ti": -0.09, "Zn": 0.07}]}, "ground_state": {"method": "r²SCAN", "program": "dft", "energy_above_hull_meV_per_atom": 0, "magnetic_order": "none"}, "notes_on_the_results": {"notes": ["Another cut of this face gives 2.72 J/m².", "Another cut of this face gives 2.83 J/m²."]}, "run_times": {"this_property": ["The learned potential PET-OMat, first guess at the structure, which DFT may not use (4 atoms): 9 s on 4 vCPUs (AMD EPYC).", "The learned potential PET-OMat, screening and relaxations of candidate slabs, 3 runs (at most 112 atoms): from 21 s (1 face) to 62 s (8 faces) on 16 vCPUs, summing to 1.9 min.", "r²SCAN relaxation in a fixed cell, 6 runs (cell with vacuum): from 25 s (16 atoms, 81 k-points, 5 steps) to 62 s (40 atoms, 36 k-points, 4 steps) on 16 vCPUs, summing to 4.8 min.", "r²SCAN single point, 6 runs: from 29 s (8 atoms, 1,976 k-points) to 75 s (32 atoms, 104 k-points, cell with vacuum) on 16 vCPUs, summing to 4.7 min.", "r²SCAN single point, 5 runs: from 53 s (16 atoms, 169 k-points, cell with vacuum) to 2.4 min (4 atoms, 3,627 k-points) on 4 vCPUs (Intel Xeon), summing to 7.8 min.", "Together these used 3.6 vCPU-hours.", "These runs were for 6 cuts of its faces together."]}}